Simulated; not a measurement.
{"formula": "Cs3TcF7", "space_group": "P4/mbm", "property": "magnetic ordering temperature, exchange couplings and magnons", "method": {"name": "r²SCAN fit to collinear orders' energies, with a classical Monte Carlo", "program": "The DFT code and UppASD 6.0.2", "known_error": "On insulators in our tests, it came within a quarter of the measured ordering temperature for 8 of 17, and was mostly too high."}, "notes": ["These values belong to the calculated collinear order, which may well not be the real one, and another order would have others.", "The couplings are from the energies of collinear orders, with the relaxed crystal held. 13 runs were made, in cells of up to 44 atoms. The k-meshes have 12 to 24 points.", "The model leaves out anisotropy, which can hold a collinear order against a small gain.", "The Curie–Weiss temperature is much rougher than an ordering temperature, and can have the wrong sign where couplings compete.", "A coupling's neighbours are the number of such pairs that an atom of its first site has, on average.", "With the same couplings, quantum spins S would have mean-field and Curie–Weiss temperatures (S + 1)/S times as large as these classical ones.", "The remaining notes are on the crystal's structure and ground state.", "r²SCAN can choose the wrong magnetic order, or give one to a crystal that really has none."], "caution": "Some of these results are doubtful; see the notes after them.", "structure": {"cell": {"a": 8.466, "c": 6.357}, "sites": [["Cs", "2a", 0, 0, 0], ["Cs", "4h", 0.1901, 0.6901, 0.5], ["Tc", "2d", 0, 0.5, 0], ["F", "2b", 0, 0, 0.5], ["F", "4g", 0.1621, 0.6621, 0], ["F", "8k", 0.3873, 0.8873, 0.2196]], "relaxed_in": "r²SCAN", "starting_structure": "a calculated one from the Alexandria database"}, "values": {"curie_temperature_K": null, "mean_field_temperature_K": null, "curie_weiss_temperature_K": 0.41, "model_keeps_the_order": false, "magnon_bandwidth_meV": null, "mean_spins_with_what_they_induce_μB": {"Tc": 3.0}, "chief_couplings": [{"pair": "Tc–Tc", "distance_Å": 5.99, "neighbours": 4, "J_meV": 0.06}, {"pair": "Tc–Tc", "distance_Å": 6.36, "neighbours": 2, "J_meV": -0.06}, {"pair": "Tc–Tc", "distance_Å": 8.47, "neighbours": 4, "J_meV": 0.0}, {"pair": "Tc–Tc", "distance_Å": 8.73, "neighbours": 8, "J_meV": 0.0}]}, "ground_state": {"method": "r²SCAN", "program": "dft", "energy_above_hull_meV_per_atom": 0, "magnetic_order": "ferromagnetic", "kind_of_order_is_decided_in_this_method": false}, "notes_on_the_results": {"notes": ["They are fitted to E = −Σ J e·e over pairs of unit vectors, so a positive J favours parallel spins. There are 4 couplings, out to 8.7 Å, which take in those of longer bonds. The fit misses the energies by 0.00 meV per spin, where those energies span 0.37 meV per spin. One of the orders lies 0.13 meV per spin below the calculated order.", "All of one atom's couplings add up to: Tc +0.11 meV.", "Cooled in UppASD, the model ends in another collinear order, 0.13 meV per spin below this order. That gain is 71.5% of the cooled state's energy. In that state the Tc–Tc pairs at 6.36 Å that are parallel in this order have a mean cosine of −1.00, and the Tc–Tc pairs at 8.73 Å that are parallel in this order have a mean cosine of −1.00.", "In a classical Monte Carlo (UppASD) the cooled state orders at 1.0 K, against 1.4 K in mean field. Since that state isn't the collinear order that was calculated, neither of its temperatures is given as a value.", "The remaining notes are on the crystal's structure and ground state.", "The magnetic order is undecided, since the lowest states are too close to rank with confidence.", "The gap depends on the order: in r²SCAN and on the same k-points, another state, with opposed spins and no net moment, has a gap that is 0.07 eV wider.", "Without a U, the gap in r²SCAN of a compound with moments on an open d shell can be several times too narrow."]}, "run_times": {"this_property": ["r²SCAN single point, 2 runs (22 atoms, 24 k-points, spin-polarised): 25 to 31 s each on 4 vCPUs (Intel Xeon).", "r²SCAN single point, 11 runs (44 atoms, spin-polarised): from 10 s (12 k-points) to 30 s (16 k-points) on 16 vCPUs (Intel Xeon), summing to 3.3 min.", "UppASD, classical Heisenberg Monte Carlo temperature scan with the model's ground state (2 spins and 18 couplings per cell, supercells of some thousands of spins): 27 s on 16 vCPUs (AMD EPYC).", "Together these used 64 vCPU-minutes."]}}